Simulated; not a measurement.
{"formula": "CaCu3Fe4O12", "space_group": "Im-3", "property": "Bader charges", "method": {"name": "r²SCAN+U (U = 3 eV on Cu and 2.5 eV on Fe), with Bader's analysis of the density", "program": "our DFT code", "known_error": "In our tests on over 100 crystals, our DFT code's and VASP's mean charges of an element differed by 0.01 e in the median, and by about 0.3 e at most, in perchlorates, where our DFT code's match a calculation with all the electrons."}, "notes": ["A Bader charge is not an oxidation state: in a salt it's usually smaller, and in an alloy it also counts how the atoms share the space.", "Our own script averages the atoms' charges, and gives any maximum of the density on a bond between two like atoms of a non-metal or metalloid to those atoms.", "Electrons between the atoms, as in an electride, count as an atom's unless the density has a maximum there.", "The remaining notes are on the crystal's structure and ground state.", "r²SCAN+U can choose the wrong magnetic order, or give one to a crystal that really has none."], "caution": "The crystal's structure or ground state is in some doubt; see the notes after the results.", "structure": {"cell": {"a": 7.346}, "sites": [["Ca", "2a", 0, 0, 0], ["Cu", "6b", 0, 0.5, 0.5], ["Fe", "8c", 0.25, 0.25, 0.25], ["O", "24g", 0, 0.1695, 0.3121]], "relaxed_in": "r²SCAN+U (U = 3 eV on Cu and 2.5 eV on Fe)", "starting_structure": "a calculated one from the Materials Project"}, "values": {"mean_charges_e": {"Ca": 1.62, "Cu": 1.29, "Fe": 1.95, "O": -1.11}, "mean_basin_volumes_Å3": {"Ca": 11.0, "Cu": 8.9, "Fe": 7.1, "O": 11.0}}, "ground_state": {"method": "r²SCAN+U", "program": "our DFT code", "energy_above_hull_meV_per_atom": 50, "magnetic_order": "ferrimagnetic"}, "notes_on_the_results": {"notes": ["The remaining notes are on the crystal's structure and ground state.", "In its magnetic order, a distortion strains the crystal by up to 0.3% and shifts atoms by up to 0.02 Å, which is averaged out in the structure that is given.", "The crystal comes out as a metal with its U, which suits insulators: a U favours moments, and an order of charges or orbitals that would open a gap can be missed."]}, "run_times": {"this_property": ["Our DFT code, r²SCAN+U single point with Bader charges (20 atoms, 8×8×8 k-mesh, spin-polarised): 73 s on 16 vCPUs (AMD EPYC)."]}}